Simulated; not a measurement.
{"formula": "Cs3SrPb2F9", "space_group": "P-3m1", "property": "refractive index and optical absorption", "method": {"name": "r²SCAN by independent particles, moved to HSE06's gap, without excitons, local fields, phonons or spin–orbit coupling", "program": "dft", "known_error": "In our tests on 54 crystals with direct gaps over 1.2 eV, it missed the refractive index measured below the gap by 3% on average, while Abbe numbers were about a quarter too high, and absorption near the edge was often only half the measured."}, "notes": ["The onsets share the error of HSE06's gap. In our tests on ten halides of Tl or Pb, HSE06 without spin–orbit coupling missed the measured gap by 0.3 eV on average, either way.", "In our tests on five halides of Tl or Pb, HSE06's gap with the coupling was 0.4 to 1.0 eV narrower than the measured one.", "The remaining notes are on the crystal's structure and ground state.", "Without spin–orbit coupling, the gap in r²SCAN of a halide of Tl or Pb is typically about 10% too narrow.", "With spin–orbit coupling a gap in r²SCAN is usually too narrow, so it needn't be nearer the real one than the gap without."], "caution": "Some of these results are doubtful; see the notes after them.", "values": {"refractive_index_at_long_wavelengths": 1.61, "electronic_permittivity": 2.59, "refractive_index_at_589_nm": 1.63, "birefringence_at_long_wavelengths": 0.0, "birefringence_at_589_nm": 0.0, "abbe_number": 38, "onset_of_direct_absorption_at_1_per_μm_eV": 5.37, "onset_above_band_gap_eV": 0.1, "onset_of_direct_absorption_at_10_per_μm_eV": 5.46, "direct_absorption_at_589_nm_per_μm": 0, "efficiency_of_an_ideal_solar_cell_0.5_μm_thick_by_direct_absorption_percent": 0.0}, "structure": {"cell": {"a": 6.804, "c": 8.334}, "sites": [["Cs", "1a", 0, 0, 0], ["Cs", "2d", "1/3", "2/3", 0.329], ["Sr", "1b", 0, 0, 0.5], ["Pb", "2d", "1/3", "2/3", 0.8297], ["F", "3e", 0.5, 0, 0], ["F", "6i", 0.1647, 0.8353, 0.6648]], "relaxed_in": "r²SCAN", "starting_structure": "a calculated one from the Alexandria database"}, "ground_state": {"method": "r²SCAN", "program": "dft", "energy_above_hull_meV_per_atom": 16, "magnetic_order": "none"}, "notes_on_the_results": {"notes": ["Every transition is moved up by 0.73 eV, which makes the least direct gap 5.35 eV, as in HSE06. The band gap in HSE06 is 5.27 eV, and without phonons nothing is absorbed between the two.", "The transition across r²SCAN's least direct gap, at Γ, is allowed: its Kane energy 2|p|²/m is 1.77 eV, as a mean over polarisations (0.00 across c and 5.3 along c). Another strong transition lies only 0.07 eV higher, and isn't counted.", "The polarisations' onsets lie close together: their spread, from where one reaches 1 per μm to where all do, is 0.04 eV.", "Up to 12 eV, the mean ε₂, smoothed by 0.1 eV, has peaks of 2.4 at 6.8 eV, 2.6 at 8.6 eV, 1.7 at 9.7 eV and 1.6 at 11.3 eV.", "Spin–orbit coupling, which is left out, narrows the least direct gap by 0.95 eV, and may move the onsets by as much."]}, "run_times": {"this_property": ["HSE06 single point with band energies (15 atoms, 18 k-points, bands at 3 k-points): 19 s on 16 vCPUs (Intel Xeon).", "r²SCAN single point with independent-particle optics (15 atoms, 4×4×4 k-mesh, 132 bands, k·p interpolation between the k-points): 80 s on 4 vCPUs (Intel Xeon).", "r²SCAN single point with independent-particle optics (15 atoms, 4×4×4 k-mesh, 1 k-point for the optics, 42 empty bands): 28 s on 4 vCPUs (Intel Xeon).", "Together these used 12 vCPU-minutes."]}}